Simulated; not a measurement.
{"formula": "RbFe2S3", "space_group": "Cmcm", "property": "orbital make-up of the electronic states", "method": {"name": "r²SCAN, with Löwdin's projections of the states", "program": "our DFT code", "known_error": "In our tests on 61 crystals, our DFT code and VASP agreed within 0.05 eV on a centre and 1 point on a share nine times in ten, but another choice of orbitals often changes a share by 10 to 60% of itself, and typically moves a centre by 0.1 eV, or by 0.3 for an early metal's d and 0.7 for a metal's p."}, "notes": ["Our DFT code projects the states on free atoms' orbitals, made orthogonal by Löwdin's method, and our own script averages over energy, so counts and shares are approximate.", "A shell's centre is the mean energy of the middle 80% of its filled states, over all its element's atoms, and its marks are the means around their 10% and 90% points. Its count includes its share of the bonds, so a formally empty shell has one too.", "Energies are from the valence-band top, and states are counted down to −12 eV, or −17 for Rb 4p and S 3p. A shell may have gaps between its marks, so its centre is a mean and needn't be a level. Weight in a distant band can pull a mark far out, and the centre too.", "The shares of the highest filled and the lowest empty state are means over any states that are degenerate with them. Those within 0.3 eV can differ, since a flatter band nearby can outweigh that state.", "The rest of the states lies in shells that aren't named, such as most elements' outer s, or in no orbital, as between the atoms. Most metals' empty p shells aren't projected on, so their neighbours' counts and shares take in part of that weight.", "These states are calculated without spin–orbit coupling, which would split Rb 4p.", "The remaining notes are on the crystal's structure and ground state.", "r²SCAN can choose the wrong magnetic order, or give one to a crystal that really has none."], "caution": "The crystal's structure or ground state is in some doubt; see the notes after the results.", "values": {"filled_shells": {"Rb 4p": {"electrons_per_atom": 6.0, "centre_eV": -10.6, "lower_mark_eV": -10.7, "upper_mark_eV": -10.5}, "Fe 3d": {"electrons_per_atom": 6.4, "centre_eV": -3.12, "lower_mark_eV": -5.0, "upper_mark_eV": -0.6}, "S 3p": {"electrons_per_atom": 4.8, "centre_eV": -2.88, "lower_mark_eV": -5.1, "upper_mark_eV": -0.7}}, "shares_within_0.3_eV_of_the_valence_band_top_percent": {"Fe 3d": 68, "S 3p": 27, "the rest": 5}, "shares_within_0.3_eV_of_the_conduction_band_bottom_percent": {"Fe 3d": 76, "S 3p": 18, "the rest": 6}, "shares_of_the_highest_filled_state_percent": {"Fe 3d": 77, "S 3p": 18, "the rest": 5}, "shares_of_the_lowest_empty_state_percent": {"Fe 3d": 74, "S 3p": 19, "the rest": 7}}, "structure": {"cell": {"a": 9.218, "b": 11.472, "c": 5.496}, "sites": [["Rb", "4c", 0, 0.1707, 0.25], ["Fe", "8e", 0.3553, 0, 0], ["S", "4c", 0, 0.6134, 0.25], ["S", "8g", 0.2257, 0.8911, 0.25]], "relaxed_in": "r²SCAN", "starting_structure": "a measured one from the Crystallography Open Database"}, "ground_state": {"method": "r²SCAN", "program": "our DFT code", "energy_above_hull_meV_per_atom": 0, "magnetic_order": "antiferromagnetic"}, "notes_on_the_results": {"notes": ["The highest energy at which Rb 4p holds most of the states is −10.48 eV, and the next band begins 4.80 eV above that.", "The remaining notes are on the crystal's structure and ground state.", "Without a U, the gap in r²SCAN of a compound with moments on an open d shell can be several times too narrow."]}, "run_times": {"this_property": ["Our DFT code, r²SCAN single point with density of states (24 atoms, 60 k-points, 320-point k-mesh for the density of states, spin-polarised): 72 s on 16 vCPUs (AMD EPYC)."]}}